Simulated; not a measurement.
{"material": "P4/mbm YB₄(110) on C2/m CuAl(10-1)", "family": "joints between two conductors", "design": {"substrate": "CuAl", "film": "YB4", "fit": 1}, "method": "One abrupt interface between two stoichiometric slabs in vacuum, at 0 K, with the film strained to the substrate. Indices are on the axes of each space group's standard setting. Each crystal was relaxed beforehand in r²SCAN+rVV10 in VASP. The learned potential PET-MAD ranked its faces and endings, and with D3 chose the arrangement, and but for magnetic metals and some other magnets set the film's thinning and inner displacements and each slab's far face, which DFT holds as they are. r²SCAN+rVV10 in our DFT code (PAW, 480 eV, dipole correction) relaxed up to 6 Å on each side of the interface, and the same atoms of each slab alone, for up to three pairs of endings. The values are those of the pair with the highest work of separation less the cost of its two cuts, which is the potential's less what the bare slabs gain in DFT.", "check_against_measurements": {"summary": "The works were compared with published values for 30 pairs. The 6 pairs of solid elements, whose values rest on estimated surface energies, were 0.27 J/m² off (root mean square), but the 24 of a metal on a carbide, nitride or boride, mostly measured as liquid drops and then raised by 28% (the median by which the solid metals' calculated surface energies exceed their liquids' measured surface tensions), were 1.3 J/m² too high on average, and their differences hardly beat predicting none (1.15 against 1.26 J/m²). The work functions of 41 faces, nearly all of elements, were 0.31 eV off, and 0.11 eV too low on average. Works between other compounds, and the distance, are unchecked. About a fifth of the library was added after this comparison: most of its magnets, ordered alloys and semimetals, every crystal of over 24 atoms, and those with Pr, Nd or a noble gas.", "properties": {"work of separation": {"bar": "missed, with an error in a change of 1.18 J/m², against a bar of 0.45 and 1.44 for predicting no change", "least_change_taken_as_resolved": "1.45 J/m²"}, "contact potential": {"bar": "missed, with an error in a change of 0.41 eV, against a bar of 0.30 and 0.82 for predicting no change", "least_change_taken_as_resolved": "0.45 eV"}}}, "warnings": ["Nothing tests how far the two crystals would react in time, or whether this interface could be grown. Other faces, endings or oxygen contents can give very different values."], "caution": "Some of these results are doubtful; see the notes after them.", "substrate": {"formula": "CuAl", "space_group": "C2/m", "lattice_lengths_A": [11.932, 4.062, 6.834], "face": "(10-1)", "cells_in_the_ending": 1, "outer_planes_before_relaxing": "Al, CuAl at 0.9 Å, Al at 1.3 Å, Cu₃Al at 2.1 Å", "on_the_relaxed_bare_face": "each element's outermost atom lies at a depth of 0.0 Å for Al and 0.7 Å for Cu", "bare_work_function_eV": 4.5}, "film": {"formula": "YB4", "space_group": "P4/mbm", "lattice_lengths_A": [7.096, 7.096, 4.013], "face": "(110)", "cells_in_the_ending": 1, "outer_planes_before_relaxing": "Y₂B₂, B at 0.9 Å, B₂ at 1.4 Å, YB₂ at 1.8 Å", "on_the_relaxed_bare_face": "each element's outermost atom lies at a depth of 0.0 Å for Y and 0.0 Å for B", "note": "The lattice lengths are the unstrained crystal's, and the bare levels the strained film's.", "bare_work_function_eV": 3.01}, "fit": "1 cell of YB₄(110) on 1 of CuAl(10-1), with [001] along [010], in 39.8 Å² and 100 atoms; the film is strained by +1.2% and −2.4% in the plane and +0.6% along its normal", "values": {"work_of_separation_J_per_m2": 3.45, "shortest_distance_across_A": 2.26, "contact_potential_eV": -1.49}, "standard_errors": {}, "definitions": {"work_of_separation_J_per_m2": "The energy to part the interface into two relaxed slabs, with the film still strained.", "shortest_distance_across_A": "The shortest distance between an atom of the substrate and one of the film.", "contact_potential_eV": "The film's work function less the substrate's, on the bare faces that join."}, "search": ["the learned potential PET-MAD, with D3's dispersion, relaxed 48 placings of 6 pairs of endings, and has a work of separation of 3.62 J/m² for this one", "CuAl ends, before relaxing and in one cell of its face, in Al, CuAl at 0.9 Å, Al at 1.3 Å, Cu₃Al at 2.1 Å", "YB₄ ends, before relaxing and in one cell of its face, in Y₂B₂, B at 0.9 Å, B₂ at 1.4 Å, YB₂ at 1.8 Å"], "other_endings": ["in the same DFT with YB₄ ending in B, B₂ at 0.6 Å, YB₂ at 0.9 Å, B₄ at 1.6 Å, which ranks 0.17 J/m² behind: contact potential +0.27 eV and work of separation 3.26 J/m², with a bare work function of 4.77 eV for YB₄ and B–Al nearest across (its joined cell's furthest atom, of Al, moved 0.32 Å; less sure, for a rearranged bare slab)", "in the same DFT with CuAl ending in CuAl, Al at 0.5 Å, Cu₃Al at 1.3 Å, Al at 2.1 Å, which ranks 0.30 J/m² behind: contact potential −1.52 eV and work of separation 3.12 J/m², with a bare work function of 4.53 eV for CuAl and B–Al nearest across (its joined cell's furthest atom, of Al, moved 0.36 Å)"], "bonding": "shortest distance across 2.26 Å (B–Al, the film's atom first); contacts within 1.17 times their covalent radii and 0.7 Å of both atoms' shortest: B–Al 2.5 per nm² at 2.26 Å, B–Cu 2.5 per nm² at 2.29 Å, Y–Cu 2.5 per nm² at 2.96 Å, Y–Al 10.1 per nm² at 3.00–3.10 Å", "structure": {"cell_A": [[4.062, 0.0, 0.0], [0.0, 9.795, 0.0], [0.0, 0.0, 43.2]], "symbols": "Cu Al Cu Cu Al Cu Al Cu Al Al Cu Al Cu Cu Al Cu Al Cu Al Al Cu Al Cu Cu Al Cu Al Cu Al Al Cu Al Cu Cu Al Cu Al Cu Al Al B B B B B Y B B B B Y B B B B B Y Y B B B B B B B Y B B B B Y B B B B B Y Y B B B B B B B Y B B B B Y B B B B B Y Y B B", "substrate_atoms": 40, "positions_from_the_learned_potential_A": [[2.03, 6.04, 7.62], [2.03, 8.54, 8.13], [0.0, 7.26, 8.42], [4.06, 9.78, 8.67], [4.06, 4.83, 8.31], [0.0, 2.51, 8.9], [2.03, 1.27, 9.27], [2.03, 3.86, 9.49], [2.03, 6.32, 9.97], [4.06, 8.22, 10.63], [4.06, 1.04, 10.91], [0.0, 3.77, 11.08], [2.03, 2.4, 11.76], [2.03, 4.89, 11.97], [2.03, 0.01, 11.88], [2.03, 7.44, 12.14], [0.0, 6.12, 12.73], [0.0, 8.75, 13.04], [0.0, 1.55, 13.25], [2.03, 3.39, 14.01], [2.03, 5.98, 14.22], [2.03, 8.61, 14.53], [4.06, 7.3, 15.24], [4.06, 0.01, 15.32], [0.0, 4.93, 15.3], [0.0, 2.55, 15.44], [2.03, 1.19, 16.11], [2.03, 3.87, 16.36], [2.03, 6.5, 16.65], [0.0, 8.3, 17.55], [0.0, 1.08, 17.56], [0.0, 3.72, 17.85], [2.03, 2.38, 18.55], [2.03, 4.94, 18.6], [2.03, 9.76, 18.85], [2.03, 7.39, 18.91], [4.06, 5.88, 19.64], [0.0, 8.65, 20.27], [0.0, 1.68, 19.87], [2.04, 3.74, 20.68], [0.0, 3.72, 35.58], [0.0, 6.97, 35.38], [0.0, 0.54, 35.38], [4.06, 5.24, 35.12], [0.0, 2.25, 35.11], [2.03, 8.65, 35.19], [1.21, 6.26, 34.39], [2.86, 6.26, 34.39], [2.85, 1.24, 34.39], [1.21, 1.24, 34.39], [2.03, 3.75, 33.71], [0.0, 7.28, 33.63], [0.0, 0.22, 33.63], [0.0, 5.56, 33.29], [0.0, 1.94, 33.29], [0.0, 8.65, 32.66], [2.04, 6.86, 31.87], [2.03, 0.64, 31.87], [0.0, 4.62, 31.86], [0.0, 2.89, 31.86], [0.0, 8.65, 30.96], [0.01, 1.98, 30.4], [0.0, 5.53, 30.4], [0.0, 0.26, 30.02], [0.0, 7.25, 30.02], [2.04, 3.75, 30.04], [1.21, 1.3, 29.32], [2.86, 1.3, 29.32], [2.86, 6.2, 29.32], [1.21, 6.2, 29.32], [2.04, 8.65, 28.61], [0.0, 2.35, 28.63], [0.0, 5.15, 28.63], [0.01, 0.63, 28.25], [0.0, 6.87, 28.24], [0.0, 3.75, 27.66], [2.04, 1.97, 26.81], [2.03, 5.53, 26.8], [0.0, 9.52, 26.8], [4.06, 7.78, 26.8], [0.0, 3.75, 25.94], [0.0, 6.88, 25.35], [0.0, 0.62, 25.35], [0.0, 5.15, 24.98], [0.0, 2.36, 24.99], [2.03, 8.65, 24.93], [1.21, 6.2, 24.29], [2.85, 6.2, 24.29], [2.85, 1.31, 24.29], [1.22, 1.31, 24.3], [2.04, 3.76, 23.65], [0.0, 7.25, 23.56], [0.0, 0.25, 23.57], [4.06, 5.52, 23.2], [0.01, 1.99, 23.21], [4.06, 8.64, 22.6], [2.03, 6.78, 21.8], [2.03, 0.67, 21.86], [4.05, 4.67, 21.73], [0.02, 2.89, 21.76]], "relaxed_positions_A": [[2.03, 6.04, 7.62], [2.03, 8.54, 8.13], [0.0, 7.26, 8.42], [4.06, 9.78, 8.67], [4.06, 4.83, 8.31], [0.0, 2.51, 8.9], [2.03, 1.27, 9.27], [2.03, 3.86, 9.49], [2.03, 6.32, 9.97], [4.06, 8.22, 10.63], [4.06, 1.04, 10.91], [0.0, 3.77, 11.08], [2.03, 2.4, 11.76], [2.03, 4.89, 11.97], [2.03, 0.01, 11.88], [2.03, 7.44, 12.14], [0.0, 6.12, 12.73], [0.0, 8.75, 13.04], [0.0, 1.55, 13.25], [2.03, 3.39, 14.01], [2.03, 5.98, 14.22], [2.03, 8.61, 14.53], [4.06, 7.32, 15.26], [4.06, 0.02, 15.32], [0.0, 4.94, 15.31], [0.0, 2.56, 15.42], [2.03, 1.22, 16.09], [2.03, 3.89, 16.38], [2.03, 6.53, 16.67], [0.0, 8.33, 17.57], [0.0, 1.1, 17.52], [0.0, 3.72, 17.87], [2.03, 2.4, 18.56], [2.03, 4.94, 18.62], [2.03, 9.78, 18.88], [2.03, 7.41, 18.94], [4.06, 5.92, 19.65], [0.0, 8.63, 20.32], [0.0, 1.62, 19.87], [2.03, 3.72, 20.71], [0.0, 3.7, 35.62], [0.0, 6.95, 35.42], [-0.0, 0.52, 35.42], [4.06, 5.23, 35.15], [-0.0, 2.23, 35.15], [2.03, 8.63, 35.22], [1.21, 6.25, 34.42], [2.85, 6.25, 34.43], [2.85, 1.22, 34.43], [1.21, 1.22, 34.42], [2.03, 3.73, 33.74], [-0.0, 7.26, 33.66], [-0.0, 0.2, 33.66], [0.0, 5.54, 33.33], [-0.0, 1.92, 33.32], [0.0, 8.63, 32.69], [2.04, 6.84, 31.9], [2.03, 0.62, 31.9], [-0.0, 4.6, 31.89], [0.0, 2.87, 31.89], [-0.0, 8.63, 30.99], [0.0, 1.96, 30.44], [0.0, 5.51, 30.44], [0.0, 0.24, 30.05], [0.0, 7.23, 30.05], [2.03, 3.73, 30.07], [1.21, 1.29, 29.36], [2.86, 1.29, 29.36], [2.86, 6.18, 29.36], [1.21, 6.18, 29.36], [2.03, 8.63, 28.64], [0.0, 2.34, 28.66], [0.0, 5.13, 28.66], [0.0, 0.61, 28.28], [0.0, 6.85, 28.28], [0.0, 3.73, 27.7], [2.03, 1.94, 26.83], [2.03, 5.53, 26.83], [0.0, 9.49, 26.83], [4.06, 7.77, 26.83], [0.0, 3.73, 25.96], [0.0, 6.87, 25.37], [0.0, 0.59, 25.37], [0.0, 5.13, 25.0], [0.0, 2.34, 25.0], [2.03, 8.63, 24.97], [1.21, 6.18, 24.3], [2.86, 6.18, 24.3], [2.86, 1.28, 24.31], [1.21, 1.28, 24.31], [2.03, 3.73, 23.72], [0.0, 7.25, 23.6], [0.0, 0.21, 23.6], [4.06, 5.5, 23.22], [0.0, 1.97, 23.23], [4.06, 8.62, 22.61], [2.03, 6.77, 21.83], [2.03, 0.64, 21.89], [4.06, 4.66, 21.75], [0.0, 2.85, 21.77]], "largest_force_eV_per_A": 0.075}, "notes_on_the_results": {"warnings": ["Alone, the slab of CuAl has rearranged, moving an atom of Al by 1.7 Å. Its bare levels are that slab's, and the work is measured against it."]}, "run_times": ["structure search with the learned potential PET-MAD and D3 (100 atoms): 462 s on 16 vCPUs (AMD EPYC).", "r²SCAN+rVV10 relaxation of a slab in our DFT code, 7 runs (40 to 100 atoms): 34 to 186 s each on 16 vCPUs (AMD EPYC, Intel Xeon).", "r²SCAN+rVV10 single point of a slab in our DFT code, 7 runs (40 to 100 atoms): 32 to 157 s each on 16 vCPUs (AMD EPYC, Intel Xeon)."]}